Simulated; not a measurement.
{"formula": "Zn4(P2S6)3", "space_group": "C2/m", "property": "point defect", "of": {"defect": "F on S's site", "site": ["S", "8j", 0.0842, 0.3498, 0.3419]}, "method": {"name": "r²SCAN+rVV10 supercell at one k-point, searched from several starting structures in PBEsol, corrected for its size, and set against HSE06's band edges", "program": "VASP 6.6.1, with our DFT code for the band edges and the permittivity, and pydefect 0.10.1 for the correction", "known_error": "Twenty donors' levels were 0.15 eV from measured ones on average, but the seven deeper than 0.1 eV were 0.4 off and the worst 1.4; formation energies were 0.5 eV off for Schottky and Frenkel pairs, nearly all in halides, and a like calculation of neutral oxygen vacancies was 0.8 eV off."}, "notes": ["The remaining notes are on the crystal's structure and ground state.", "The gap in r²SCAN+rVV10 is typically 20 to 30% too narrow, by our tests."], "caution": "Some of these results are doubtful; see the notes after them.", "structure": {"cell": {"a": 18.169, "b": 10.608, "c": 6.531, "beta": 95.74}, "sites": [["Zn", "8j", 0.1255, 0.1738, 0.1751], ["P", "4i", 0.0241, 0, 0.8495], ["P", "4i", 0.2805, 0, 0.1228], ["P", "4i", 0.3751, 0, 0.7923], ["S", "4i", 0.0733, 0, 0.3441], ["S", "4i", 0.2583, 0, 0.7954], ["S", "4i", 0.3966, 0, 0.119], ["S", "8j", 0.0804, 0.1621, 0.829], ["S", "8j", 0.0842, 0.3498, 0.3419], ["S", "8j", 0.2474, 0.3383, 0.7469]], "relaxed_in": "r²SCAN+rVV10", "starting_structure": "a measured one from the Crystallography Open Database"}, "values": {"host_band_gap_eV": 2.77, "stable_charges": [1, -1], "transition_levels": [{"charges": "+1/-1", "above_valence_band_eV": 1.75, "below_conduction_band_eV": 1.02}], "formation_energy_with_fermi_level_at_valence_band_top_eV": {"+1": -0.01, "0": 2.08, "-1": 3.48}, "formation_energy_with_fermi_level_in_mid_gap_eV": 1.37, "growth_for_these_energies": {"favours_the_defect": "most", "chemical_potentials_from_elements_at_0_K_eV": {"F": -3.42, "S": -0.28}, "in_equilibrium_with": ["solid P₄S₇ from the Materials Project", "solid PSF₃ (structure by analogy)", "solid Zn₂P₂S₆ from the Materials Project"]}, "capture_of_a_carrier": {"charge_before": -1, "captures": "hole", "zero_phonon_line_eV": 1.4, "relaxation_energy_eV": 0.66, "mean_phonon_energy_meV": 21, "huang_rhys_factor": 30.9, "classical_barrier_to_nonradiative_capture_eV": 0.21, "emission_peak_if_radiative_eV": 0.74, "emission_width_at_300_K_eV": 0.45}}, "ground_state": {"method": "r²SCAN+rVV10", "program": "our DFT code", "energy_above_hull_meV_per_atom": 0, "magnetic_order": "none"}, "notes_on_the_results": {"notes": ["Charges from +1 to −1 were calculated, in a supercell of 56 atoms whose images lie 10.6 Å apart. There, at one mean-value k-point, away from Γ, VASP relaxed 13 defect structures with PBEsol, and then, with r²SCAN+rVV10, the best at each charge that the defect held. A relaxation stops, often at its first step in the second functional, once it is predicted to gain under 4 meV more in the first or 8 meV in the second, and that gain is counted. One that runs out of steps may have up to 50 meV left. The size correction (after Kumagai and Oba) uses a static permittivity of 4.8 to 7.5 by axis. Of three sites it is on the one that is lowest at a charge of +1, by 0.57 and 0.57 eV in PBEsol. Its other charges were started only there, and on another site its levels may differ. Of the six sites that S has, only three were calculated.", "Aligned by the mean electrostatic potential, HSE06's valence-band top lies 0.43 eV below r²SCAN+rVV10's, and its conduction-band bottom 0.37 eV above r²SCAN+rVV10's, whose gap is 1.97 eV with the supercell's settings. Unless it is said below, a deep level stays put while those edges move, so its depth changes by that edge's shift.", "The level (+1/−1) takes more than one electron at once (negative U), and there the charge 0 lies 0.35 eV higher.", "At a charge of +1, it has 1 P at 1.60 Å, where S had 1 P at 2.00 Å and 1 Zn at 2.32 Å (of which 1 Zn is now 2.71 Å away), and lies 0.8 Å off the site. At a charge of −1, it has 1 Zn at 1.85 Å, where S had 1 P at 2.00 Å and 1 Zn at 2.32 Å (of which 1 P is now 2.79 Å away), and lies 0.9 Å off the site.", "At a charge of −1 the defect can capture a hole from the valence-band top, which frees 1.40 eV. The atoms then move, by 6.1 amu^½ Å in mass-weighted distance, and give 0.66 eV to phonons, so the emission peaks at 0.74 eV. Of that relaxation, 0.07 eV is the correction for the cell's size, mostly for the ions' polarisation beyond it. The motion and its forces are only those within the cell. By the forces that set off that motion, the phonons' mean energy is 21 meV, and so the Huang–Rhys factor is 31. That makes the band 0.28 eV wide at half its height in the cold, and 0.45 eV at 300 K. The two states' parabolas cross 0.21 eV up, which is the classical barrier to capture without light. Any error in HSE06's gap passes into these energies. This capture is at the level (0/−1), 1.40 eV above the valence-band top and 1.37 eV below the conduction-band bottom. That isn't among the levels above, since the state at a charge of 0 misses being stable by 0.35 eV where it comes nearest. In that state, with one unpaired electron and 57% of the atoms' spin on one P and one F, it has 1 Zn at 1.94 Å and 1 P at 2.15 Å, where S had 1 P at 2.00 Å and 1 Zn at 2.32 Å, and lies 0.5 Å off the site. Stiff modes rule the phonons' mean energy, so the Huang–Rhys factor is a lower bound. In our tests in GaN, this method's emission peaks were 0.15 to 0.9 eV too low.", "F₂ is taken as no richer than at 1000 K and 1 bar, and all else is at 0 K. With the Fermi level less than 0.01 eV above the valence-band top its energy is below zero, so it would form until it had pushed the Fermi level back.", "Only the nearest neighbours are listed, so longer bonds may be left out. HSE06 often makes so wide a gap too narrow, by a few tenths of an eV or, in the widest, by over 2 eV, so levels may lie further from one edge or both than is given, and one just inside the true gap may be missed. The edges' error also passes into the formation energies of charged states, and of those with a shallow or localised carrier."]}, "run_times": {"this_property": ["Our DFT code, r²SCAN single point (28 atoms, 24 k-points): 19 s on 4 vCPUs (AMD EPYC).", "Our DFT code, r²SCAN single point (28 atoms, 64 k-points): 10 s on 16 vCPUs (AMD EPYC).", "Our DFT code, r²SCAN single point with band energies, 4 runs (28 atoms): from 8 s (24 k-points, bands at 11 k-points) to 14 s (24 k-points, bands at 47 k-points) on 16 vCPUs (AMD EPYC), summing to 44 s.", "Our DFT code, HSE06 single point with band energies (28 atoms, 30 k-points, bands at 2 k-points): 5.5 min on 32 vCPUs (AMD EPYC).", "Our DFT code, r²SCAN DFPT Γ-point phonons, permittivity and Born charges with their ground state (28 atoms, 30 k-points, further k-points of its own for the field's response): 2.6 min on 16 vCPUs (AMD EPYC).", "pydefect, finite-size charge corrections, 13 runs: 2 to 4 s each on 4 vCPUs (Intel Xeon), summing to 33 s.", "Its runs, timed or not, include those on the perfect crystal, and any on an element, but not those behind its hull of competing phases."]}}